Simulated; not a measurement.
{"formula": "YScO2Se", "space_group": "P2_1/m", "property": "point defect", "of": {"defect": "O on Se's site"}, "method": {"name": "HSE06 supercell at one k-point, with the atoms held where r²SCAN left them after a search in PBEsol, and corrected for its size", "program": "VASP 6.6.1, with our DFT code for the band gap and the permittivities, and pydefect 0.10.1 for the correction", "known_error": "This sort of defect wasn't checked systematically, but donors' levels deeper than 0.1 eV were 0.3 eV from measured ones on average, and anion vacancies' 0.5 eV; it binds localised holes less deeply than our study in r²SCAN, by up to 2 eV in the widest gaps."}, "notes": ["Charges from +2 to −2 were calculated, in a supercell of 60 atoms whose images lie 10.1 Å apart. There, at one mean-value k-point, away from Γ, VASP relaxed 17 defect structures with PBEsol, and then, with r²SCAN, the best at each charge that the defect held. A relaxation stops, often at its first step in the second functional, once it is predicted to gain under 4 meV more in the first or 8 meV in the second, and that gain is counted. One that runs out of steps may have up to 50 meV left. The size correction (after Kumagai and Oba) uses a static permittivity of 11 to 21 by axis.", "An electron that might trap itself beside it wasn't sought. Only the nearest neighbours are listed, so longer bonds may be left out.", "The remaining notes are on the crystal's structure and ground state.", "The gap in r²SCAN is typically 20 to 30% too narrow, by our tests."], "caution": "Some of these results are doubtful; see the notes after them.", "structure": {"cell": {"a": 6.378, "b": 3.935, "c": 7.322, "beta": 110.66}, "sites": [["Y", "2e", 0.1879, 0.25, 0.4343], ["Sc", "2e", 0.1562, 0.25, 0.9269], ["O", "2e", 0.9691, 0.25, 0.1038], ["O", "2e", 0.9861, 0.25, 0.6333], ["Se", "2e", 0.5328, 0.25, 0.2551]], "relaxed_in": "r²SCAN", "starting_structure": "a calculated one from the Alexandria database"}, "values": {"host_band_gap_eV": 3.25, "stable_charges": [0, -1], "transition_levels": [{"charges": "0/-1", "above_valence_band_eV": 2.96, "below_conduction_band_eV": 0.29}]}, "ground_state": {"method": "r²SCAN", "program": "our DFT code", "energy_above_hull_meV_per_atom": 5, "magnetic_order": "none"}, "notes_on_the_results": {"notes": ["VASP then ran HSE06 on four of the defect's structures and on the perfect cell, with the atoms held. Those are the states that were stable in r²SCAN or might become so, and the hybrid hasn't tested any other charge. The valence-band top is the perfect cell's highest level, moved by r²SCAN's step from its k-point to the true top, and the gap of 3.2 eV is HSE06's by our DFT code.", "As the Fermi level rises through the gap, the defect's charge goes from 0 to −1. (0/−1) lies 2.96 eV above the valence-band top and 0.29 eV below the conduction-band bottom. No positive state was found to be stable in the gap (though the crossing (+1/0) lies only 0.02 eV inside the valence band).", "Counting from the valence-band top, the study from r²SCAN's energies, in the same gap, has (+1/0) at 0.20 eV; (0/−1) at 2.83 eV. That study's energy at a charge of +1 isn't plain r²SCAN's, whose self-interaction tends to spread a carrier. The trapped hole's energy is taken from its orbital, as calculated in the same structure without that carrier.", "At a charge of 0, it has 3 Y at 2.19 to 2.32 Å and 1 O at 2.73 Å, where Se had 1 Sc at 2.73 Å, 3 Y at 2.93 to 3.06 Å and 1 O at 3.22 Å (of which 1 Sc is now 3.73 Å away), and lies 1.2 Å off the site. At a charge of −1, with one unpaired electron and 48% of the atoms' spin on one Sc, it has 3 Y at 2.17 to 2.26 Å and 1 O at 2.69 Å, where Se had 1 Sc at 2.73 Å, 3 Y at 2.93 to 3.06 Å and 1 O at 3.22 Å (of which 1 Sc is now 3.82 Å away), and lies 1.4 Å off the site.", "HSE06 often makes so wide a gap too narrow, by a few tenths of an eV or, in the widest, by over 2 eV, so levels may lie further from one edge or both than is given, and one just inside the true gap may be missed."]}, "run_times": {"this_property": ["Our DFT code, r²SCAN single point (10 atoms, 54 k-points): 9 s on 4 vCPUs (AMD EPYC).", "Our DFT code, HSE06 single point with band energies (10 atoms, 54 k-points, bands at 3 k-points): 46 s on 16 vCPUs (AMD EPYC).", "Our DFT code, r²SCAN single point with band energies (10 atoms, 120 k-points, bands at 4 k-points): 12 s on 4 vCPUs (AMD EPYC).", "Our DFT code, r²SCAN DFPT Γ-point phonons, permittivity and Born charges with their ground state (10 atoms, 54 k-points, further k-points of its own for the field's response): 26 s on 16 vCPUs (AMD EPYC).", "pydefect, finite-size charge corrections, 22 runs: 2 to 4 s each on 4 vCPUs, summing to 51 s.", "Its runs, timed or not, include those on the perfect crystal, and the semilocal search for the defect's structures."]}}